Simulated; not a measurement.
{"formula": "Pd6Cu5P", "space_group": "Immm", "property": "electric field gradients and quadrupole couplings", "method": {"name": "r²SCAN", "program": "dft", "known_error": "In our tests on 74 crystals, 83 quadrupole couplings of various elements lay typically 10% from the measured ones, and within 25% four times in five, though small ones can be far off."}, "notes": ["The gradients are for atoms at rest. Vzz is the tensor's principal value of largest size. A coupling is the size of eQVzz/h, for the isotope's tabulated quadrupole moment Q (Stone, IAEA, INDC(NDS)-0833, 2021). A site's number counts its element's sites in the structure's order."], "caution": "Some of these results are doubtful; see the notes after them.", "values": {"sites": {"Pd1": {"Vzz_1e21_V_per_m2": null}, "Pd2": {"Vzz_1e21_V_per_m2": null}, "Cu1": {"Vzz_1e21_V_per_m2": -1.53, "asymmetry": 0.7, "Vzz_axis": "along c", "isotope": "63Cu", "quadrupole_coupling_size_MHz": 8.14, "highest_NQR_line_MHz": 4.39}, "Cu2": {"Vzz_1e21_V_per_m2": 0.27, "asymmetry": 0.07, "Vzz_axis": "along a", "isotope": "63Cu", "quadrupole_coupling_size_MHz": 1.43, "highest_NQR_line_MHz": 0.717}, "Cu3": {"Vzz_1e21_V_per_m2": 1.77, "asymmetry": 0.32, "Vzz_axis": "along c", "isotope": "63Cu", "quadrupole_coupling_size_MHz": 9.4, "highest_NQR_line_MHz": 4.78}, "P": {"Vzz_1e21_V_per_m2": 1.8, "asymmetry": 0.33}}}, "structure": {"cell": {"a": 4.076, "b": 6.52, "c": 11.973}, "sites": [["Pd", "4g", 0, 0.2816, 0], ["Pd", "8l", 0, 0.2289, 0.341], ["Cu", "2b", 0, 0.5, 0.5], ["Cu", "4i", 0, 0, 0.1576], ["Cu", "4j", 0.5, 0, 0.3082], ["P", "2c", 0.5, 0.5, 0]], "relaxed_in": "r²SCAN", "starting_structure": "a calculated one from the Alexandria database"}, "ground_state": {"method": "r²SCAN", "program": "dft", "energy_above_hull_meV_per_atom": 13, "magnetic_order": "none"}, "notes_on_the_results": {"notes": ["In 10²¹ V/m², Vzz comes out as −3.52 (asymmetry 0.15) at Pd1 and +4.03 (asymmetry 0.18) at Pd2. That isn't given as a value, since it's what is left of large parts that cancel, on which our codes have disagreed.", "At Cu2, a coarser mesh of k-points changes the gradient by 10%.", "By Löwdin's projections, Cu1's d orbitals hold 9.79 electrons, and dxy + dx²−y² − (dxz + dyz)/2 − dz² is −0.01, with z along the axis of Vzz; Cu2's d orbitals hold 9.80 electrons, and dxy + dx²−y² − (dxz + dyz)/2 − dz² is 0.00, with z along the axis of Vzz; Cu3's d orbitals hold 9.79 electrons, and dxy + dx²−y² − (dxz + dyz)/2 − dz² is 0.00, with z along the axis of Vzz. These counts move charge from anions to cations, so they compare only between sites with like neighbours, and to about 0.03 electron. A positive imbalance makes Vzz more positive, but uneven p orbitals, which aren't counted, often outweigh it.", "At P, a coarser mesh of k-points may change the gradient by up to a quarter, or by 0.04 × 10²¹ V/m² where it is small."]}, "run_times": {"this_property": ["r²SCAN single point with electric field gradients (12 atoms, 1,280 k-points): 27 s on 16 vCPUs (AMD EPYC).", "r²SCAN single point with electric field gradients (12 atoms, 540 k-points): 46 s on 4 vCPUs (AMD EPYC).", "r²SCAN single point (12 atoms, 540 k-points): 59 s on 4 vCPUs (AMD EPYC).", "Together these used 14 vCPU-minutes."]}}